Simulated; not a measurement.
{"material": "amorphous SiO₂/largely crystalline HfO₂ with an oxide layer of 50% Ge and 50% Sr", "family": "dipole layers between amorphous silica and largely crystalline hafnia", "design": {"dopant": "Ge", "codopant": "Sr", "share": 50}, "added_cations_1e14_per_cm2": {"Ge": 3.63, "Sr": 3.63}, "method": "Learned potentials made this structure. NEP89 quenched the two films, and PET-MAD relaxed them, and then, with every mass set to 25 u, melted the middle of the stack at 5000 K, held it at 3200 K for 4.5 ps, cooled it to 1400 K in 9 ps and then to 100 K, and relaxed it. r²SCAN at 500 eV (PAW, Γ point, dipole correction) then relaxed it for up to 12 steps, towards 0.12 eV/Å. Atoms tagged 0 stayed where the potentials put them, and those tagged 2 moved as one body. The undoped stacks' and crystalline oxides' values were calculated beforehand in the DFT code, with the same PAW files. A threshold shift is the vacuum step of a blank, which is the same stack with a layer of HfO₂, less this stack's.", "check_against_measurements": "This method missed its check: for six elements, differences between mean shifts were 0.32 V off, where 0.25 was allowed and predicting no change gives 0.44. That supports a large change's direction, and not its size. The other quantities are unchecked. No measured shift was compared for Ge. Measured with Sr alone, in other stacks: the most negative of five caps of unknown dose (Kirsch et al., Applied Physics Letters, 2008), whose shifts were 0.25 to 0.6 V in size (Sivasubramani et al., VLSI Symposium 2007).", "limits": "There is no silicon channel, gate metal or fixed charge, and the layer was put at the interface by hand. The potentials have no explicit long-range electrostatics. PET-MAD's energies favour large dipoles more than r²SCAN's do, so it probably exaggerates differences between layers. The slab's free faces can set its gap. The melt's height is fixed by an assumed volume for each oxide, which the added thickness mostly repeats.", "note": "This is one small glass. Its step scatters from glass to glass by 0.6 to 1.2 V, depending on the layer, so only the mean of many is a prediction. A state's shares are as the DFT code divides it among the atoms, and another division would give other shares.", "zero_of_the_shifts": "The blank only adds HfO₂ to HfO₂, which should shift nothing, yet its vacuum step lies 0.26 ± 0.05 V from that of the stack with no layer, for an unknown cause. So the zero of these shifts is unsure by about that much, and those from the blank were mostly more negative than the measured ones.", "threshold_shift_of_all_cells_V": {"mean": -0.64, "standard_error": 0.074, "cells": 128, "mean_from_the_stack_with_no_layer": -0.375}, "r2SCAN": {"vacuum_step_hafnia_less_silica_eV": -0.044, "slab_gap_eV": 3.119, "highest_filled_state_shares": {"O": 0.94, "Si": 0.0, "Hf": 0.05, "Sr": 0.0, "Ge": 0.0}, "lowest_empty_state_shares": {"O": 0.61, "Si": 0.15, "Hf": 0.0, "Sr": 0.02, "Ge": 0.21}, "threshold_shift_V": -0.503, "largest_force_left_eV_per_angstrom": 0.113, "dopants": {"Ge": {"effective_coordination_number": 3.94, "oxygen_bond_angstrom": 1.756, "share_of_its_oxygens_on_Si": 0.53, "share_of_its_oxygens_on_Hf": 0.33}, "Sr": {"effective_coordination_number": 5.64, "oxygen_bond_angstrom": 2.533, "share_of_its_oxygens_on_Si": 0.32, "share_of_its_oxygens_on_Hf": 0.82}}, "Si_O_Si_bridges": 41, "oxygens_on_one_Si": 14, "O_O_bonds": 0}, "structure_from_the_learned_potentials": {"cell_angstrom": [10.5, 10.5, 29.0], "elements": "O O Si Si O O O O O Si O O O Si Si Si O O Si O Si O O Si O Si O Si O O O O O O O Si Si O Si O Si Si Si O O O Si Si O Si O O O O Si O O Si O O O O O O Si O O O O O Si O Hf O O O O Hf Hf Hf O O O O O Hf O Hf O Hf O O O O Hf Hf O O Hf O O O Hf Hf Hf O O O O Hf O O Hf O O Hf Hf O O O O O O O O Hf O Hf O O O O Hf O O O Hf Hf O Hf O O Hf O Sr O O Ge O O O Sr O Ge O O Sr O Sr Ge O O O Ge", "tags": "01011100010100111110101100111011011000000010000101000001101110110101001122121222111121212111222212121112122211222112112212211112111212212221121211111111111111111111", "positions_angstrom": [[4.548, 9.423, 6.196], [9.761, 3.393, 9.328], [1.286, 8.733, 8.805], [0.236, 2.128, 9.735], [4.218, 1.84, 13.599], [2.362, 0.653, 12.235], [8.358, 1.677, 8.366], [8.595, 7.397, 7.66], [8.01, 4.345, 7.472], [4.314, 5.525, 9.972], [7.079, 8.586, 5.707], [8.554, 9.739, 12.466], [4.397, 6.359, 8.583], [4.321, 5.8, 7.087], [4.762, 7.606, 12.22], [4.724, 1.22, 15.013], [9.173, 8.8, 9.95], [6.332, 8.139, 12.553], [9.396, 5.775, 11.686], [0.946, 1.65, 8.348], [9.372, 7.374, 9.126], [2.76, 8.645, 8.118], [5.966, 1.496, 9.599], [3.216, 2.039, 12.369], [8.089, 6.135, 5.48], [7.242, 4.876, 6.127], [8.97, 7.174, 12.406], [4.655, 2.479, 9.549], [3.592, 8.777, 11.809], [6.336, 0.711, 5.224], [5.015, 6.565, 10.984], [2.46, 3.527, 12.652], [6.229, 2.314, 7.264], [4.217, 6.819, 13.466], [10.083, 0.939, 10.654], [0.662, 1.818, 6.738], [0.393, 9.435, 6.13], [3.767, 2.085, 8.198], [6.037, 2.273, 5.666], [2.039, 2.406, 6.162], [8.977, 3.139, 7.935], [6.831, 1.205, 8.264], [2.225, 9.652, 11.636], [0.237, 0.528, 5.832], [6.647, 10.227, 7.643], [4.456, 2.57, 5.525], [3.451, 2.866, 6.781], [7.923, 8.309, 13.01], [1.895, 8.942, 5.689], [1.729, 4.299, 11.353], [9.952, 2.892, 6.653], [6.951, 3.549, 5.155], [3.434, 4.455, 7.063], [9.718, 8.455, 5.537], [8.378, 7.651, 6.072], [3.932, 2.149, 10.942], [1.329, 2.95, 10.577], [3.227, 8.516, 6.544], [1.649, 9.622, 10.101], [0.496, 5.295, 11.767], [2.68, 9.297, 17.821], [3.613, 6.975, 6.216], [7.33, 4.464, 15.196], [5.023, 4.076, 9.661], [6.135, 9.835, 6.146], [9.0, 6.103, 10.111], [0.512, 7.299, 8.982], [8.627, 4.623, 12.562], [0.296, 9.447, 7.744], [5.799, 5.492, 6.521], [10.159, 5.988, 16.289], [2.812, 5.19, 10.546], [1.419, 0.219, 22.316], [5.253, 8.973, 21.836], [8.557, 8.147, 19.094], [0.05, 0.223, 23.788], [10.436, 8.883, 17.411], [9.256, 1.968, 23.416], [1.418, 7.219, 22.314], [9.256, 8.967, 23.418], [8.752, 6.624, 16.717], [4.703, 4.545, 15.664], [9.361, 0.498, 19.421], [6.636, 3.342, 20.214], [5.299, 7.222, 23.795], [4.486, 8.979, 16.757], [8.11, 0.218, 23.844], [4.789, 5.849, 19.682], [2.53, 1.969, 22.032], [6.747, 9.044, 19.519], [3.811, 3.927, 19.524], [6.652, 0.421, 20.252], [0.051, 7.222, 23.789], [8.11, 3.719, 23.843], [4.003, 8.967, 23.42], [6.667, 7.219, 22.321], [4.621, 10.13, 15.122], [0.003, 5.475, 21.831], [0.315, 1.927, 19.733], [7.778, 1.969, 22.032], [0.801, 7.022, 15.695], [4.945, 8.95, 18.756], [6.033, 3.714, 16.718], [1.418, 3.719, 22.315], [1.786, 7.488, 17.509], [8.11, 7.218, 23.845], [5.299, 0.221, 23.793], [7.779, 5.47, 22.031], [8.716, 10.422, 15.604], [4.818, 2.211, 19.839], [7.781, 8.968, 22.032], [5.299, 3.721, 23.795], [4.002, 5.468, 23.421], [1.323, 7.871, 19.595], [1.197, 3.733, 20.194], [4.003, 1.968, 23.421], [3.162, 9.191, 19.847], [3.747, 7.321, 20.388], [0.004, 8.973, 21.832], [5.252, 5.474, 21.837], [6.086, 5.161, 18.092], [0.05, 3.72, 23.787], [2.858, 3.72, 23.843], [8.06, 8.165, 14.596], [8.879, 2.34, 14.224], [7.724, 1.729, 18.927], [9.227, 3.04, 19.26], [6.668, 0.218, 22.321], [3.835, 0.544, 20.009], [1.681, 2.127, 18.19], [1.305, 1.111, 15.374], [2.858, 0.218, 23.843], [8.234, 8.701, 16.728], [0.003, 1.974, 21.83], [2.532, 8.969, 22.028], [6.309, 8.115, 16.705], [9.255, 5.469, 23.417], [6.667, 3.719, 22.321], [5.252, 1.974, 21.837], [2.013, 4.334, 18.457], [0.735, 9.214, 12.292], [2.857, 7.219, 23.842], [10.27, 9.154, 19.426], [2.53, 5.469, 22.03], [6.065, 6.482, 15.004], [8.064, 2.451, 16.977], [2.033, 3.857, 16.453], [8.03, 1.491, 15.525], [0.409, 5.609, 17.746], [10.092, 4.836, 15.108], [3.04, 6.03, 18.287], [0.407, 9.585, 14.869], [1.269, 0.044, 20.2], [9.817, 9.804, 11.251], [3.405, 7.497, 16.15], [5.788, 2.132, 18.109], [2.712, 5.396, 14.694], [6.264, 1.746, 15.212], [8.377, 5.458, 19.296], [8.727, 4.085, 14.269], [3.887, 1.846, 16.267], [7.395, 10.171, 17.913], [6.485, 7.045, 20.198], [2.129, 2.104, 16.445]]}, "structure_after_r2SCAN": {"cell_angstrom": [10.5, 10.5, 29.0], "elements": "O O Si Si O O O O O Si O O O Si Si Si O O Si O Si O O Si O Si O Si O O O O O O O Si Si O Si O Si Si Si O O O Si Si O Si O O O O Si O O Si O O O O O O Si O O O O O Si O Hf O O O O Hf Hf Hf O O O O O Hf O Hf O Hf O O O O Hf Hf O O Hf O O O Hf Hf Hf O O O O Hf O O Hf O O Hf Hf O O O O O O O O Hf O Hf O O O O Hf O O O Hf Hf O Hf O O Hf O Sr O O Ge O O O Sr O Ge O O Sr O Sr Ge O O O Ge", "tags": "01011100010100111110101100111011011000000010000101000001101110110101001122121222111121212111222212121112122211222112112212211112111212212221121211111111111111111111", "positions_angstrom": [[4.548, 9.423, 6.196], [9.752, 3.404, 9.315], [1.286, 8.733, 8.805], [0.211, 2.128, 9.729], [4.065, 1.942, 13.556], [2.233, 0.718, 12.183], [8.358, 1.677, 8.366], [8.595, 7.397, 7.66], [8.01, 4.345, 7.472], [4.248, 5.529, 9.971], [7.079, 8.586, 5.707], [8.474, 9.77, 12.423], [4.397, 6.359, 8.583], [4.321, 5.8, 7.087], [4.664, 7.67, 12.188], [4.478, 1.288, 14.972], [9.153, 8.817, 9.914], [6.225, 8.226, 12.43], [9.295, 5.817, 11.666], [0.946, 1.65, 8.348], [9.366, 7.386, 9.124], [2.76, 8.645, 8.118], [5.958, 1.515, 9.592], [3.087, 2.108, 12.322], [8.089, 6.135, 5.48], [7.242, 4.876, 6.127], [8.864, 7.221, 12.376], [4.633, 2.481, 9.564], [3.51, 8.838, 11.751], [6.336, 0.711, 5.224], [4.905, 6.562, 11.004], [2.371, 3.61, 12.597], [6.229, 2.314, 7.264], [4.098, 6.935, 13.45], [10.035, 0.947, 10.625], [0.662, 1.818, 6.738], [0.393, 9.435, 6.13], [3.767, 2.085, 8.198], [6.037, 2.273, 5.666], [2.039, 2.406, 6.162], [8.977, 3.139, 7.935], [6.831, 1.205, 8.264], [2.147, 9.707, 11.616], [0.237, 0.528, 5.832], [6.647, 10.227, 7.643], [4.456, 2.57, 5.525], [3.451, 2.866, 6.781], [7.788, 8.352, 12.958], [1.895, 8.942, 5.689], [1.635, 4.354, 11.307], [9.952, 2.892, 6.653], [6.951, 3.549, 5.155], [3.434, 4.455, 7.063], [9.718, 8.455, 5.537], [8.378, 7.651, 6.072], [3.864, 2.141, 10.917], [1.283, 2.967, 10.565], [3.227, 8.516, 6.544], [1.605, 9.66, 10.072], [0.407, 5.35, 11.733], [2.331, 9.45, 17.706], [3.613, 6.975, 6.216], [7.046, 4.56, 15.05], [4.971, 4.083, 9.673], [6.135, 9.835, 6.146], [8.947, 6.129, 10.079], [0.512, 7.299, 8.982], [8.497, 4.654, 12.465], [0.296, 9.447, 7.744], [5.799, 5.492, 6.521], [9.83, 6.129, 16.188], [2.713, 5.216, 10.456], [1.004, 0.426, 22.176], [4.839, 9.18, 21.697], [8.206, 8.339, 18.976], [-0.364, 0.43, 23.649], [10.09, 9.055, 17.32], [8.842, 2.176, 23.277], [1.004, 7.426, 22.175], [8.842, 9.175, 23.279], [8.417, 6.74, 16.637], [4.417, 4.604, 15.546], [8.99, 0.684, 19.355], [6.248, 3.566, 20.084], [4.884, 7.429, 23.655], [4.153, 9.139, 16.662], [7.696, 0.426, 23.705], [4.431, 6.039, 19.542], [2.116, 2.176, 21.893], [6.386, 9.247, 19.396], [3.468, 4.099, 19.363], [6.244, 0.636, 20.117], [-0.363, 7.429, 23.65], [7.696, 3.927, 23.704], [3.589, 9.175, 23.28], [6.253, 7.426, 22.182], [4.405, 10.19, 14.969], [-0.411, 5.682, 21.692], [-0.056, 2.128, 19.603], [7.364, 2.177, 21.893], [0.458, 7.182, 15.603], [4.586, 9.189, 18.652], [5.767, 3.857, 16.619], [1.004, 3.926, 22.176], [1.448, 7.645, 17.42], [7.696, 7.426, 23.706], [4.885, 0.428, 23.654], [7.365, 5.677, 21.892], [8.418, 10.524, 15.507], [4.465, 2.387, 19.696], [7.367, 9.176, 21.893], [4.885, 3.928, 23.656], [3.588, 5.676, 23.282], [0.959, 8.053, 19.494], [0.85, 3.911, 20.044], [3.589, 2.175, 23.282], [2.804, 9.392, 19.746], [3.399, 7.511, 20.235], [-0.41, 9.181, 21.693], [4.838, 5.681, 21.698], [5.774, 5.36, 17.921], [-0.364, 3.928, 23.648], [2.444, 3.927, 23.704], [7.841, 8.234, 14.541], [8.598, 2.418, 14.148], [7.385, 1.92, 18.841], [8.859, 3.245, 19.171], [6.254, 0.425, 22.182], [3.443, 0.756, 19.872], [1.274, 2.268, 18.028], [1.0, 1.254, 15.195], [2.444, 0.426, 23.704], [7.938, 8.854, 16.688], [-0.411, 2.181, 21.691], [2.118, 9.177, 21.889], [5.993, 8.294, 16.69], [8.84, 5.676, 23.278], [6.253, 3.927, 22.182], [4.838, 2.182, 21.698], [1.69, 4.47, 18.303], [0.663, 9.237, 12.254], [2.443, 7.426, 23.703], [9.916, 9.35, 19.343], [2.116, 5.677, 21.891], [5.838, 6.605, 15.07], [7.825, 2.594, 16.896], [1.781, 3.977, 16.309], [7.755, 1.6, 15.472], [0.088, 5.738, 17.626], [9.797, 4.971, 15.019], [2.696, 6.187, 18.151], [0.096, 9.705, 14.8], [0.902, 0.236, 20.063], [9.751, 9.817, 11.234], [3.074, 7.665, 16.044], [5.471, 2.305, 17.978], [2.472, 5.583, 14.636], [5.994, 1.838, 15.209], [8.031, 5.655, 19.221], [8.471, 4.159, 14.184], [3.55, 1.82, 16.203], [7.072, 10.365, 17.805], [6.11, 7.249, 20.055], [1.806, 2.22, 16.307]]}, "run_times": ["melt and quench of 2 cells with the learned potential PET-MAD, 64 runs (164 atoms): 3,518 to 6,139 s each on 4 vCPUs (AMD EPYC).", "r²SCAN relaxation, 128 runs (164 atoms): 112 to 991 s each on 16 vCPUs (AMD EPYC, Intel Xeon).", "HSE06 single point, 4 runs (164 atoms): 433 to 729 s each on 16 vCPUs (AMD EPYC, Intel Xeon)."]}